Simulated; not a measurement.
{"material": "Zn(0001) on AlN(10−10) (wurtzite structure)", "family": "metal films on covalent crystals", "design": {"metal": "Zn(0001)", "substrate": "AlN(10-10)"}, "interface": "Zn(0001) on AlN(10−10) (wurtzite structure)", "metal_structure": "hcp", "model": "A clean film on a clean face, at 0 K. It is strained to a common cell with at least six of its atoms to a layer, and never to a smaller one or a multiple of that, even where the two lattices match, so it usually meets the face at many different sites. The work of adhesion is the work to part them, or twice the metal's surface energy if that is less. The contact angle follows from it by the Young–Dupré equation.", "method": "r²SCAN+rVV10 with PAW at 450 eV, in the DFT code. The learned potential PET-MAD searched for the face's reconstruction and the film's placing, and DFT relaxed the lowest that it found, with the ceramic's lower half held and the film's outer layers rigid. There is no dipole correction. Each material's crystal and surface energy, and an insulator's band edges, were calculated once beforehand, and aren't among this design's timed runs.", "check_against_measurements": {"summary": "This method failed its check. The work of adhesion was compared with published wetting, mostly read at second hand. Nearly all is of liquid drops, whose works were divided by 0.78, the median ratio of the liquids' measured tensions to the calculated surface energies. On 27 pairs, changes were 0.65 J/m² off, where 0.45 was allowed and predicting none gives 0.61, and the values were 0.7 J/m² too high on average, perhaps because the measured faces were oxidised. Changes of metal on one crystal were 0.44 off, against 0.70, and changes of crystal 0.92, against 0.36. The angle was not scored, and the height and the barrier are unchecked. Only six of the listed crystals were compared, and no film of Sb, Bi or a compound.", "properties": {}}, "work_of_adhesion_J_per_m2": 1.15, "work_to_part_J_per_m2": 1.34, "work_to_part_before_sides_relax_J_per_m2": 2.35, "work_to_part_by_PET_MAD_J_per_m2": 1.19, "given_back_as_sides_relax_J_per_m2": {"film": 0.61, "ceramic": 0.4}, "contact_angle_degrees": 0, "metal_surface_energy_J_per_m2": 0.58, "ceramic_surface_energy_mean_of_both_faces_J_per_m2": 2.61, "first_layer_above_highest_ceramic_atom_angstrom": 2.38, "first_layer_to_nearest_ceramic_atom": {"Zn–Al": {"least_angstrom": 2.7, "mean_angstrom": 2.98, "film_atoms": 8, "film_atoms_near_the_least": 6, "near_means_within_angstrom": 0.35}, "Zn–N": {"least_angstrom": 2.03, "mean_angstrom": 2.93, "film_atoms": 8, "film_atoms_near_the_least": 3, "near_means_within_angstrom": 0.35}}, "in_the_top_angstrom_of_a_cell_of_the_bare_face": "2 N and 2 Al", "area_angstrom2": 46.3, "film_principal_strains": [0.0266, -0.0501], "angle_as_laid_between_film_shortest_in_plane_bond_and_face_shortest_repeat_degrees": 28.1, "k_mesh": [5, 3, 1], "electron_barrier_with_HSE06_edges_eV": 2.68, "ceramic_HSE06_gap_on_its_mesh_eV": 5.63, "barrier_range_over_the_middle_atoms_eV": 0.44, "barrier_definition": "The bulk's HSE06 conduction edge, lined up on the electrostatic potential at the slab's middle atoms, less the slab's r²SCAN+rVV10 Fermi level. The range is the span of those atoms' line-ups. That span is between single sites of a thin, relaxed slab, and isn't the mean's error. In 173 test designs the innermost atoms alone moved the mean by at most about 0.25 eV.", "bulk_HSE06_and_r2SCAN_edges_seconds_on_16_CPUs": 20, "structure_relaxed_by_PET_MAD": {"cell_angstrom": [[0.0, 4.973, 0.0], [-9.309, 0.0, 0.0], [0.0, 0.0, 29.778]], "elements": ["Al", "Al", "Al", "N", "N", "N", "Al", "Al", "Al", "N", "N", "N", "Al", "Al", "Al", "N", "N", "N", "Al", "Al", "Al", "N", "N", "N", "Al", "Al", "Al", "N", "N", "N", "Al", "Al", "Al", "N", "N", "N", "Al", "Al", "Al", "N", "N", "N", "Al", "Al", "Al", "N", "N", "N", "Zn", "Zn", "Zn", "Zn", "Zn", "Zn", "Zn", "Zn", "Zn", "Zn", "Zn", "Zn", "Zn", "Zn", "Zn", "Zn", "Zn", "Zn", "Zn", "Zn", "Zn", "Zn", "Zn", "Zn", "Zn", "Zn", "Zn", "Zn", "Zn", "Zn", "Zn", "Zn"], "positions_angstrom": [[-6.206, 0.126, 5.695], [-3.103, 0.126, 5.695], [-9.308, 0.126, 5.695], [-6.206, 1.876, 5.5], [-3.103, 1.876, 5.5], [0.0, 1.876, 5.5], [-4.654, 2.459, 6.265], [-1.551, 2.459, 6.265], [-7.757, 2.459, 6.265], [-4.654, 4.358, 6.333], [-1.551, 4.358, 6.333], [-7.757, 4.358, 6.333], [-4.654, 0.015, 8.169], [-1.551, 0.015, 8.169], [-7.757, 0.015, 8.169], [-4.654, 1.901, 8.143], [-1.552, 1.901, 8.143], [-7.757, 1.901, 8.143], [-6.206, 2.483, 9.022], [-3.103, 2.483, 9.022], [0.0, 2.483, 9.022], [-6.206, 4.38, 9.022], [-3.103, 4.38, 9.022], [0.0, 4.38, 9.022], [-6.203, 4.977, 10.821], [-3.112, 4.976, 10.822], [-0.002, 4.976, 10.811], [-6.201, 1.901, 10.838], [-3.11, 1.9, 10.84], [-0.003, 1.898, 10.836], [-4.655, 2.499, 11.718], [-1.557, 2.494, 11.7], [-7.756, 2.495, 11.696], [-4.66, 4.393, 11.743], [-1.554, 4.385, 11.7], [-7.76, 4.385, 11.703], [-4.663, 4.98, 13.547], [-1.551, 4.966, 13.481], [-7.769, 4.966, 13.487], [-4.656, 1.906, 13.562], [-1.561, 1.884, 13.534], [-7.751, 1.885, 13.523], [-6.214, 2.537, 14.381], [-3.097, 2.536, 14.396], [-9.308, 2.5, 14.331], [-6.241, 4.392, 14.381], [-3.084, 4.388, 14.355], [-9.316, 4.351, 14.32], [-11.621, 7.67, 17.203], [-12.077, 5.083, 16.213], [-9.212, 6.78, 17.076], [-6.873, 7.597, 17.094], [-9.403, 4.313, 16.329], [-6.611, 5.143, 16.229], [-13.92, 6.615, 16.881], [-13.989, 4.095, 17.563], [-12.644, 6.555, 19.535], [-12.518, 4.089, 19.676], [-10.518, 5.244, 18.574], [-8.045, 6.617, 19.557], [-10.268, 7.804, 19.546], [-8.04, 4.236, 18.652], [-15.07, 5.382, 19.538], [-15.002, 7.851, 19.591], [-11.87, 7.83, 21.908], [-11.87, 5.344, 21.908], [-9.543, 6.587, 21.908], [-7.216, 7.83, 21.908], [-9.543, 4.101, 21.908], [-7.216, 5.344, 21.908], [-14.198, 6.587, 21.908], [-14.198, 4.101, 21.908], [-12.646, 6.587, 24.278], [-12.646, 4.101, 24.278], [-10.319, 5.344, 24.278], [-7.992, 6.587, 24.278], [-10.319, 7.831, 24.278], [-7.992, 4.101, 24.278], [-14.973, 5.344, 24.278], [-14.973, 7.831, 24.278]]}, "structure_relaxed_by_DFT": {"cell_angstrom": [[0.0, 4.973, 0.0], [-9.309, 0.0, 0.0], [0.0, 0.0, 29.778]], "elements": ["Al", "Al", "Al", "N", "N", "N", "Al", "Al", "Al", "N", "N", "N", "Al", "Al", "Al", "N", "N", "N", "Al", "Al", "Al", "N", "N", "N", "Al", "Al", "Al", "N", "N", "N", "Al", "Al", "Al", "N", "N", "N", "Al", "Al", "Al", "N", "N", "N", "Al", "Al", "Al", "N", "N", "N", "Zn", "Zn", "Zn", "Zn", "Zn", "Zn", "Zn", "Zn", "Zn", "Zn", "Zn", "Zn", "Zn", "Zn", "Zn", "Zn", "Zn", "Zn", "Zn", "Zn", "Zn", "Zn", "Zn", "Zn", "Zn", "Zn", "Zn", "Zn", "Zn", "Zn", "Zn", "Zn"], "positions_angstrom": [[-6.206, 0.126, 5.695], [-3.103, 0.126, 5.695], [-9.308, 0.126, 5.695], [-6.206, 1.876, 5.5], [-3.103, 1.876, 5.5], [0.0, 1.876, 5.5], [-4.654, 2.459, 6.265], [-1.551, 2.459, 6.265], [-7.757, 2.459, 6.265], [-4.654, 4.358, 6.333], [-1.551, 4.358, 6.333], [-7.757, 4.358, 6.333], [-4.654, 0.015, 8.169], [-1.551, 0.015, 8.169], [-7.757, 0.015, 8.169], [-4.654, 1.901, 8.143], [-1.552, 1.901, 8.143], [-7.757, 1.901, 8.143], [-6.206, 2.483, 9.022], [-3.103, 2.483, 9.022], [0.0, 2.483, 9.022], [-6.206, 4.38, 9.022], [-3.103, 4.38, 9.022], [0.0, 4.38, 9.022], [-6.204, 4.979, 10.829], [-3.117, 4.979, 10.83], [-0.008, 4.977, 10.814], [-6.202, 1.905, 10.837], [-3.118, 1.905, 10.839], [-0.009, 1.901, 10.828], [-4.66, 2.502, 11.747], [-1.562, 2.495, 11.713], [-7.763, 2.496, 11.704], [-4.661, 4.4, 11.741], [-1.559, 4.388, 11.689], [-7.765, 4.388, 11.684], [-4.668, 4.988, 13.569], [-1.556, 4.967, 13.489], [-7.78, 4.968, 13.482], [-4.664, 1.919, 13.588], [-1.571, 1.886, 13.52], [-7.764, 1.887, 13.503], [-6.243, 2.539, 14.401], [-3.092, 2.539, 14.423], [-9.318, 2.493, 14.35], [-6.251, 4.392, 14.35], [-3.088, 4.392, 14.354], [-9.32, 4.338, 14.292], [-11.657, 7.654, 17.162], [-12.03, 5.095, 16.229], [-9.26, 6.774, 16.954], [-6.912, 7.571, 17.037], [-9.391, 4.33, 16.324], [-6.694, 5.094, 16.221], [-13.967, 6.46, 17.132], [-14.009, 3.993, 17.4], [-12.58, 6.545, 19.494], [-12.526, 4.078, 19.494], [-10.422, 5.269, 18.621], [-8.011, 6.556, 19.431], [-10.227, 7.799, 19.453], [-8.023, 4.136, 18.729], [-15.001, 5.328, 19.426], [-14.978, 7.8, 19.467], [-11.832, 7.823, 21.718], [-11.832, 5.336, 21.718], [-9.504, 6.58, 21.718], [-7.177, 7.823, 21.718], [-9.504, 4.093, 21.718], [-7.177, 5.336, 21.718], [-14.159, 6.58, 21.718], [-14.159, 4.093, 21.718], [-12.607, 6.58, 24.088], [-12.607, 4.093, 24.088], [-10.28, 5.336, 24.088], [-7.953, 6.58, 24.088], [-10.28, 7.823, 24.088], [-7.953, 4.093, 24.088], [-14.934, 5.336, 24.088], [-14.934, 7.823, 24.088]]}, "work_of_adhesion_is_capped": "The calculated work to part is larger than the metal's own work of cohesion, so the work of adhesion is the latter. The work to part is the interface's, and a margin of under about 0.1 J/m² doesn't settle which would break first.", "run_times": ["search of a film's placings with PET-MAD (80 atoms): 52 s on 16 vCPUs (AMD EPYC).", "r²SCAN+rVV10 relaxation of a slab, 5 runs (32 to 80 atoms): 44 to 263 s each on 16 vCPUs (AMD EPYC, Intel Xeon).", "r²SCAN+rVV10 levels of a slab (80 atoms): 73 s on 16 vCPUs (Intel Xeon)."]}